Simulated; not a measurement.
{"title": "He dissolved in fcc Co, between its sites and at its vacancies", "series": ["He in elemental metals, at vacancies", "He in elemental metals, between the sites", "Light impurities in fcc Co, at vacancies", "Light impurities in fcc Co, between the sites"], "method": "Plane-wave PAW DFT in VASP 6.6.1, in a neutral periodic cell of the ideal crystal, of fixed size, with no spin–orbit coupling. The crystal is treated as wholly ferromagnetic, even above its Curie point, and RPBE leads since r²SCAN overstates such metals' magnetism. No other magnetic order was tried. The learned potentials PET-MAD-S 1.6 and PET-OMAD-S 1.0 proposed structures and shaped the optimiser's steps, and give none of the values. RPBE relaxed them with quicker settings: a coarse 2×2×2 k-mesh, a smearing of 0.2 eV, a cutoff of 400 eV, and softer PAW datasets, some with fewer semicore shells. Those also gave the guest's force constants, by central differences with the host held still. Its final energies are single points at 500 eV, with the recommended or harder datasets, on a 6×6×6 mesh in the coarse mesh's density (Harris's energy), extrapolated from a smearing of 0.1 eV to none. For those each structure was given any symmetry that it had within 0.1 Å, and stretched to those datasets' lattice, which was relaxed at 800 eV. r²SCAN and PBEsol gave single points at those structures on the coarse mesh, stretched to each one's own lattice, and take RPBE's correction for the mesh and its force constants. Each relaxed its own gases and elements.", "search": "Each potential relaxed the guest from starts all over the crystal and within 2.8 Å of each vacancy, and shook the lowest forms. RPBE screened the unlike low ones by single points, and relaxed the likeliest. A lower form can be missed, and the guest meets no other defect or guest. Twenty random cases were searched again, harder and from another seed but with the same potentials. They gave no lower interstitial, and one trap that was 0.04 eV lower. ", "definitions": "A solution energy is that of putting one guest atom in the crystal, in the lowest form found, and is positive where that costs energy. It's static unless it has the zero-point energies, of the guest and the gas alone. At a vacancy the guest may take the empty site or lie beside it, and the removed atom joins the host. A binding energy is that gained when an interstitial guest meets a vacancy that is already there. A solubility is the guests per host atom in equilibrium with 1 bar of each named gas, for an ideal gas and guests that don't meet. Above about −2 it only says how far the guest's activity must fall for the solution to be dilute, and any compound that the guest forms with the host would cap it. Values at a temperature count the guest's own harmonic vibrations and its equivalent places, but not the host's vibrations, expansion, melting or changes of phase, which can be worth a decade or two. A relaxation volume is the defect's swelling of the crystal at a fixed shape: the rise in the cell's pressure times its volume, over the bulk modulus for an even scaling of the perfect crystal. A free crystal's can differ much where the crystal is anisotropic or its atoms shift under pressure, and a small one even in sign. The strain energy is roughly what the even swelling would release, and hasn't been taken off.", "known_errors": "The main method was set against measurements of helium in metals, few of which are the metals of chips: 3 vacancies' binding or dissociation energies were off by 18% on average (0.52 eV, at worst 0.86, and 3 too high), and their changes between hosts by 21%, with the right sign in 3 of the 3 large ones. That had too few cases for a verdict. Any other quantity here is unchecked. In tests, a still finer mesh moved solution and binding energies by up to 0.07 eV (6%) in eight cases, harder datasets at 600 eV by up to 0.04 eV (1%) in six, and a self-consistent density moved five solution energies by up to 0.03 eV (1%). Seventeen metals' vacancies were within 3% of a second program's. The fine mesh's own correction can be 0.6 eV (20 to 60%), so the other methods, which borrow it, aren't wholly independent. The cell's size wasn't tested. Relaxation volumes come from the coarse mesh, and were up to 12% off for five interstitials, and probably about 20% for copper's vacancy, though one doubtful test gave 50%.", "host": {"name": "fcc Co", "structure": "face-centred cubic", "space_group": "Fm-3m (225)", "RPBE lattice constants, Å": [3.554, 3.554, 3.554], "RPBE bulk modulus, under a uniform stretch with no relaxation, GPa": 189, "supercell": "108 sites, about 10 Å or more from their images", "moment, μB per atom": {"RPBE": 1.71, "r²SCAN": 1.88, "PBEsol": 1.6}}, "forms": {"as an interstitial": {"solution energy, eV": {"from He gas": {"static": {"RPBE": 4.57, "r²SCAN": 5.02, "PBEsol": 4.5}, "with zero-point energies": {"RPBE": 4.65, "r²SCAN": 5.11, "PBEsol": 4.58}}}, "agreement": "RPBE, r²SCAN and PBEsol put the static solution energy from He gas from 4.50 to 5.02 eV, a spread of 11% of RPBE's value.", "log₁₀ of the solubility in this form": {"under He": {"100 °C": {"RPBE": -68.0, "r²SCAN": -74.2, "PBEsol": -67.1}, "400 °C": {"RPBE": -40.3, "r²SCAN": -43.7, "PBEsol": -39.8}, "800 °C": {"RPBE": -27.4, "r²SCAN": -29.6, "PBEsol": -27.1}}}, "RPBE's lowest form": {"form": "The guest lies 1.54 Å from the nearest site, which is one of Co.", "guest's nearest atoms' distances, Å": {"Co": [1.83, 1.83, 1.83, 1.83]}, "guest's Bader charge, e": -0.12, "guest's Bader volume, Å³": 3.7, "guest's moment, μB": 0.02, "change in the cell's moment, μB": -0.5, "quanta of the guest's vibrations, meV": [57, 57, 57], "relaxation volume, Å³": 8.6, "strain energy of the fixed cell, eV": 0.04, "atoms around the guest (x y z from it, Å)": "Co 1.06 1.06 1.06; Co -1.06 -1.06 1.06; Co 1.06 -1.06 -1.06; Co -1.06 1.06 -1.06; Co 0.89 0.89 -2.67; Co -0.89 -0.89 -2.67; Co 0.89 -0.89 2.67; Co -0.89 0.89 2.67; Co -2.67 0.89 0.89; Co 2.67 -0.89 0.89; Co 0.89 -2.67 0.89; Co -0.89 2.67 0.89; Co -2.67 -0.89 -0.89; Co 2.67 0.89 -0.89; Co 0.89 2.67 -0.89; Co -0.89 -2.67 -0.89"}}, "at a vacancy": {"lone vacancy's formation energy, eV": {"RPBE": 1.7, "r²SCAN": 1.73, "PBEsol": 2.01}, "solution energy, with the making of the vacancy, eV": {"from He gas": {"static": {"RPBE": 3.8, "r²SCAN": 3.79, "PBEsol": 4.03}, "with zero-point energies": {"RPBE": 3.88, "r²SCAN": 3.86, "PBEsol": 4.1}}}, "binding energy, eV": {"static": {"RPBE": 2.46, "r²SCAN": 2.96, "PBEsol": 2.48}, "with zero-point energies": {"RPBE": 2.47, "r²SCAN": 2.97, "PBEsol": 2.5}}, "agreement": "RPBE, r²SCAN and PBEsol put the static binding energy from 2.46 to 2.96 eV, a spread of 20% of RPBE's value.", "log₁₀ of the vacancies per host atom that would trap half of the guests": {"100 °C": {"RPBE": -33.2, "r²SCAN": -39.9, "PBEsol": -33.5}, "400 °C": {"RPBE": -18.3, "r²SCAN": -22.1, "PBEsol": -18.5}, "800 °C": {"RPBE": -11.5, "r²SCAN": -13.8, "PBEsol": -11.6}}, "log₁₀ of the solubility in this form, with vacancies in equilibrium": {"under He": {"100 °C": {"RPBE": -57.8, "r²SCAN": -57.6, "PBEsol": -60.8}, "400 °C": {"RPBE": -34.7, "r²SCAN": -34.6, "PBEsol": -36.4}, "800 °C": {"RPBE": -24.0, "r²SCAN": -23.9, "PBEsol": -25.0}}}, "in RPBE": {"form": "The guest is on a site of Co, 0.0 Å from its centre.", "guest's nearest atoms' distances, Å": {"Co": [2.56, 2.56, 2.56, 2.56, 2.56, 2.56, 2.56, 2.56, 2.56, 2.56, 2.56, 2.56]}, "guest's Bader charge, e": -0.11, "guest's Bader volume, Å³": 5.2, "guest's moment, μB": -0.01, "change in the cell's moment, μB": -1.7, "quanta of the guest's vibrations, meV": [49, 49, 49], "relaxation volume, Å³": 1.3, "strain energy of the fixed cell, eV": 0.0, "atoms around the guest (x y z from it, Å)": "Co -1.81 -1.81 0.00; Co -1.81 1.81 0.00; Co 1.81 -1.81 0.00; Co 1.81 1.81 0.00; Co 0.00 -1.81 -1.81; Co 0.00 1.81 -1.81; Co -1.81 0.00 -1.81; Co 1.81 0.00 -1.81; Co 0.00 -1.81 1.81; Co 0.00 1.81 1.81; Co -1.81 0.00 1.81; Co 1.81 0.00 1.81"}}}, "run_times": ["a perfect crystal, relaxed in r²SCAN in VASP, 2 runs (1 to 2 atoms): 142 to 189 s each on 32 vCPUs (AMD EPYC, Intel Xeon).", "a perfect crystal, relaxed in PBEsol in VASP, 2 runs (1 to 2 atoms): 55 to 140 s each on 32 vCPUs (AMD EPYC).", "a perfect crystal, relaxed in RPBE in VASP, 3 runs (1 to 2 atoms): 42 to 172 s each on 32 vCPUs (AMD EPYC).", "a reference gas, relaxed in r²SCAN in VASP, with its vibrations (1 atoms): 48 s on 16 vCPUs (AMD EPYC).", "a reference gas, relaxed in PBEsol in VASP, with its vibrations (1 atoms): 33 s on 16 vCPUs (AMD EPYC).", "a reference gas, relaxed in RPBE in VASP, with its vibrations (1 atoms): 43 s on 16 vCPUs (AMD EPYC).", "single points in RPBE in VASP, with Bader charges by critic2, and RPBE's levels on the fine mesh, 5 runs (107 to 109 atoms): 2,041 to 5,031 s each on 32 vCPUs (AMD EPYC, Intel Xeon).", "a r²SCAN single point in VASP, on the coarse mesh, 5 runs (107 to 109 atoms): 3,729 to 4,687 s each on 16 vCPUs (AMD EPYC).", "a PBEsol single point in VASP, on the coarse mesh, 5 runs (107 to 109 atoms): 1,342 to 3,745 s each on 16 vCPUs (AMD EPYC, Intel Xeon).", "a search for forms and paths with the learned potential PET-MAD-S 1.6, which only proposes structures (109 atoms): 503 s on 8 vCPUs (Intel Xeon).", "a search for forms and paths with the learned potential PET-OMAD-S 1.0, which only proposes structures (109 atoms): 443 s on 8 vCPUs (AMD EPYC).", "the choice of the next runs, with any further paths from the learned potential PET-MAD-S 1.6, 9 runs: 2 to 95 s each on 4 vCPUs (AMD EPYC, Intel Xeon).", "a RPBE single point in VASP, to screen a proposed structure, 9 runs (108 to 109 atoms): 1,132 to 1,789 s each on 16 vCPUs (AMD EPYC, Intel Xeon).", "a RPBE relaxation in VASP, with the guest's force constants, 3 runs (108 to 109 atoms): 2,733 to 4,644 s each on 32 vCPUs (AMD EPYC, Intel Xeon).", "a RPBE search for a saddle in VASP, with the guest's force constants and a descent to its ends, 4 runs (109 atoms): 1,342 to 5,427 s each on 32 vCPUs (AMD EPYC, Intel Xeon).", "a RPBE search for a saddle in VASP, from an elastic band, with the guest's force constants and a descent to its ends (109 atoms): 10,845 s on 32 vCPUs (AMD EPYC).", "a search for single sites' forms with the learned potential PET-MAD-S 1.6, which only proposes structures (107 atoms): 238 s on 4 vCPUs (AMD EPYC).", "a search for single sites' forms with the learned potential PET-OMat-S 1.0, which only proposes structures (107 atoms): 130 s on 4 vCPUs (AMD EPYC).", "a RPBE relaxation in VASP (107 atoms): 1,380 s on 32 vCPUs (AMD EPYC).", "a search for the guest's forms at a vacancy with the learned potential PET-MAD-S 1.6, which only proposes structures (108 atoms): 156 s on 8 vCPUs (Intel Xeon).", "a search for the guest's forms at a vacancy with the learned potential PET-OMAD-S 1.0, which only proposes structures (108 atoms): 225 s on 8 vCPUs (AMD EPYC)."]}